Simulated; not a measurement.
{"formula": "Y4GeN3", "space_group": "P6_3/mmc", "property": "band gap", "method": {"name": "HSE06, without phonons or spin–orbit coupling", "program": "dft", "known_error": "In our tests HSE06 closed several narrow gaps, of up to 0.3 eV, and an optical one of 0.75 eV. A zero can also be false where the real crystal has a lower symmetry."}, "notes": ["The calculation keeps the crystal's symmetry, so it could miss a gap that needs orbitals or charges to order, or atoms to pair."], "structure": {"cell": {"a": 3.49, "c": 25.625}, "sites": [["Y", "4e", 0, 0, 0.1611], ["Y", "4f", "1/3", "2/3", 0.0535], ["Ge", "2c", "1/3", "2/3", 0.25], ["N", "2a", 0, 0, 0], ["N", "4f", "1/3", "2/3", 0.6123]], "relaxed_in": "r²SCAN", "starting_structure": "a calculated one from the Open Quantum Materials Database"}, "values": {"band_gap_eV": 0.0}, "ground_state": {"method": "r²SCAN", "program": "dft", "energy_above_hull_meV_per_atom": 75, "band_gap_eV": 0.0, "magnetic_order": "none"}, "run_times": {"this_property": ["HSE06 single point with band energies (16 atoms, 128 k-points, bands at 2 k-points): 2.5 min on 16 vCPUs (AMD EPYC)."]}}